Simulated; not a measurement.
{"formula": "Sr2MgCl6", "space_group": "P2_1/c", "property": "relaxed structure and formation energy", "method": {"name": "r²SCAN+rVV10", "program": "dft"}, "notes": ["A learned potential took the relaxation's first steps, and DFT finished it. No distortion of lower symmetry was looked for, except any that an order of spins or orbitals brings, so the crystal may be unstable against one.", "The hull is built from a list of measured and predicted phases of these elements, in the same method. Most of those were relaxed by a learned potential and then loosely by DFT, which in a few left the potential's cell as it was.", "A label such as Cl1 counts that element's sites, in the structure's order.", "The formation energy is relative to fcc Sr (ferromagnetic in r²SCAN+rVV10, unlike the real metal; the moments lower that metal by about 8 meV per Sr atom), hcp Mg and Cl₂ molecules.", "Our list of phases has no other structure of this formula, so none was compared.", "The gap of a halide in r²SCAN+rVV10 is typically 25 to 35% too narrow, by our tests."], "structure": {"cell": {"a": 6.453, "b": 7.515, "c": 11.106, "beta": 123.74}, "sites": [["Sr", "4e", 0.2831, 0.107, 0.745], ["Mg", "2a", 0, 0, 0], ["Cl", "4e", 0.1397, 0.0299, 0.2536], ["Cl", "4e", 0.214, 0.701, 0.056], ["Cl", "4e", 0.3764, 0.1656, 0.0548]], "relaxed_in": "r²SCAN+rVV10", "before_relaxation": {"source": "a calculated one from the Alexandria database", "space_group": "P2_1/c", "cell": {"a": 6.678, "b": 7.589, "c": 11.377, "beta": 123.8}, "sites": [["Sr", "4e", 0.2829, 0.1056, 0.7472], ["Mg", "2a", 0, 0, 0], ["Cl", "4e", 0.1211, 0.0377, 0.2474], ["Cl", "4e", 0.2181, 0.7024, 0.0614], ["Cl", "4e", 0.37, 0.1627, 0.058]]}}, "values": {"formation_energy_eV_per_atom": -2.695, "energy_above_hull_meV_per_atom": 2, "cohesive_energy_eV_per_atom": 4.2, "band_gap_eV": 6.33, "gap_is_direct": true, "least_direct_gap_eV": 6.33, "density_g_per_cm3": 3.06, "volume_Å3_per_atom": 24.88, "magnetic_order": "none", "dimensions_of_bonding": 3, "is_polar": false, "nearest_neighbours_Å": {"Mg–Cl": 2.44, "Sr–Cl": 2.9}, "neighbours": {"Sr": "8 Cl at 2.90 to 3.18 Å [1 more Cl at 3.86 Å]", "Mg": "6 Cl (2 at 2.44, 2 at 2.49 and 2 at 2.53 Å) [MgCl₆ octahedron, angles 87 to 93°]", "Cl1": "1 Mg at 2.44 Å and 2 Sr at 2.90 and 2.92 Å", "Cl2": "1 Mg at 2.53 Å and 3 Sr (1 at 2.99, 1 at 3.09 and 1 at 3.17 Å)", "Cl3": "1 Mg at 2.49 Å and 3 Sr (1 at 2.92, 1 at 3.03 and 1 at 3.18 Å)"}, "shortest_distances_of_other_pairs_Å": {"Sr–Mg": 3.73}, "lowest_mixture_of_other_formulas": [{"formula": "SrCl2", "space_group": "Pnma", "share_of_atoms": 0.667, "formation_energy_eV_per_atom": -2.932, "structure_is_by_analogy": true}, {"formula": "MgCl2", "space_group": "R-3m", "share_of_atoms": 0.333, "formation_energy_eV_per_atom": -2.229, "structure_is_from": "the Materials Project"}], "energy_above_that_mixture_meV_per_atom": 2}, "notes_on_the_results": {"notes": ["Through its 8 Cl, Sr shares a face with 1 Mg, edges with 4 Sr and 2 Mg, and corners with 6 Sr and 1 Mg. Through its 6 Cl, Mg shares faces with 2 Sr, edges with 4 Sr, and corners with 2 Sr.", "The SrCl₂ in the mixture lies 9 meV per atom below a measured form, which is in space group Fm-3m (COD 1541509).", "The relaxed crystal is itself among the listed phases, one from Alexandria.", "No moments survive from a start with parallel spins.", "The band gap is direct, at Γ."], "on_the_method": {"known_error": "On compounds with a large volume per atom in our tests, it missed measured formation enthalpies by 0.06 eV per atom and volumes by 1.7% on average. Its competing phases and elements may have used any of our builds. Put on one zero, their energies agreed within 0.13 meV per atom in nine of ten, but about one magnetic run in fifty ended in another state."}}, "run_times": {"relaxation_and_ground_state": ["The learned potential PET-MAD, first guess at the structure, which DFT may not use (18 atoms): 11 s on 4 vCPUs (AMD EPYC).", "r²SCAN+rVV10 single point, 2 runs (18 atoms): 4 s (24 k-points, spin-polarised) and 11 s (96 k-points) on 16 vCPUs.", "r²SCAN+rVV10 relaxation (18 atoms, 24 k-points, 5 steps): 4 s on 16 vCPUs (AMD EPYC).", "r²SCAN+rVV10 single point with band energies (18 atoms, 24 k-points, bands at 73 k-points): 15 s on 16 vCPUs (Intel Xeon).", "r²SCAN+rVV10 single point with band energies (18 atoms, 24 k-points, bands at 5 k-points): 17 s on 4 vCPUs (Intel Xeon).", "Together these used 11 vCPU-minutes."]}}